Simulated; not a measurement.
{"what": "The passage of one Ag atom through monolayer 1H-MoS₂ with two neighbouring empty S columns.", "series": ["Metals through monolayer 1H-MoS₂ with two neighbouring empty S columns (the metal changes)", "Ag through openings in monolayer 1H-MoS₂ (the opening changes)"], "method": "Plane-wave PAW DFT in our DFT code, with a smooth cutoff about 450 eV, Gaussian smearing of 0.01 eV, a dipole correction and a search for lower electronic states at each minimum and top. Structures, and every value that names no other method, are from r²SCAN+rVV10 on Γ alone, at its own lattice constant. The values of HSE06+rVV10, rev-vdW-DF2, RPBE are single points at those structures, and not their own minima or saddles. HSE06's rVV10 has our DFT code's own fitted damping. RPBE has no dispersion. Each value under energies includes the change that r²SCAN+rVV10 gave on a Γ-centred 3×3 k-mesh. The periodic cell is neutral, with one guest, and the sheet free-standing, with no substrate, metal film or field. Energies are static, with no zero-point or thermal terms, and with collinear spin and no spin–orbit coupling.", "search": "The learned potential PET-MAD-S 1.6 proposed the structures: it dropped the atom on up to ten spots of each face (or of one, where they're alike) and put it at 16 random places in the sheet, all within 3.0 Å of the defect's middle, and relaxed 12 ways through, of which 2 had their minima relaxed in DFT. The minima and tops given here were then relaxed in r²SCAN+rVV10, with every atom free and the cell fixed, the tops by a climbing elastic band. The atom was also dropped into the widest channel in r²SCAN+rVV10 itself. The path is the lowest over all those hops, which may be joined through copies by symmetry. Hops that looked far lower than the highest weren't climbed. No path was tried on which the atom stays behind in place of one of the sheet's, so a lower route may exist.", "lab_check": "The barriers are unchecked, as we found no measured one for a metal's passage through a known opening. Against related measurements, mostly on supported sheets or bulk crystals, r²SCAN+rVV10 missed two of our marks. Taking a top under the free atom's energy plus 0.3 eV as passable, it gave 4 of 5 reported outcomes (3 of them inferred with DFT's help), but not the only one that was blocked, Au at bilayer silica. For K on graphene it gave a binding 46% (0.46 eV) stronger, and a height just over 7% lower, than those on graphite, against marks of 25% and 7%. It met our marks on 6 bond lengths in graphene's holes (1.2% off on average; 4 are EXAFS fits of N-doped carbon powders) and on adatoms' sites and magnetism (5 of 6 right, but not Co's site).", "known_errors": "The search can miss a lower path or minimum. A second one, with other random starts and twice the effort, moved 5 of 58 random cases' barriers by over 0.1 eV: one down by 0.4 eV (53%), and four up by 8 to 14%. Another learned potential led DFT to a barrier over 0.1 eV lower in 2 of 27 (by 4 to 5%), and to such a deeper minimum in 1 of 28 (by 7% of its binding). Cells about twice as large moved 10 barriers by 0.05 eV on average (1.5% of their mean, but 45% of the smallest), and their binding energies by up to 7%, though the cases that depend most on the k-mesh weren't among them. In 4 cases VASP, on the same structures, differed by up to 0.02 eV in the barrier (at most 8%) and up to 0.13 eV in the binding energy (29% of that one).", "definitions": "A minimum counts if the guest has pulled none of the sheet's atoms from its place and lies within 3.8 Å of the defect's axis, or else only where no other was found. A landing is the lowest such one that an atom dropped from that side relaxed into, which can lie within the sheet, or at which the proposed paths stopped at over 2.1 Å from the middle on that side, if the way from there has the same top. A barrier is the path's top over that landing, so it leaves out the energy to get away again afterwards. The binding energy is the free atom's and the empty sheet's, less that of the deepest minimum that counts, which needn't lie on the path. A height is over the sheet's middle plane, as that lies about the atom. The solid metal is fcc Ag.", "empty_sheet": {"cell": "Mo27S50", "unstrained_lattice_constant_A": 3.172, "faces_are_alike": true, "widest_straight_channel_radius_to_the_nuclei_A": 1.66, "cell_moment_muB": {"r²SCAN+rVV10": 0.0, "HSE06+rVV10": 0.0, "rev-vdW-DF2": 0.0, "RPBE": 0.0}, "highest_filled_and_lowest_empty_level_from_the_upper_vacuum_eV": {"r²SCAN+rVV10": [-6.01, -5.29], "HSE06+rVV10": [-6.29, -5.13]}, "about": "This is the lowest form that was found from starts near the plain cut. One whose atoms have hopped to other sites could be lower.", "largest_move_as_the_opening_relaxed_A": 0.32}, "free_atom_moment_muB": {"r²SCAN+rVV10": 1.0, "HSE06+rVV10": 1.0, "rev-vdW-DF2": 1.0, "RPBE": 1.0}, "energies": {"barrier_from_above_eV": {"r²SCAN+rVV10": 2.89, "HSE06+rVV10": 2.74, "rev-vdW-DF2": 3.02, "RPBE": 3.34}, "binding_energy_eV": {"r²SCAN+rVV10": 2.89, "HSE06+rVV10": 2.99, "rev-vdW-DF2": 2.49, "RPBE": 1.73}, "top_over_the_free_atom_eV": {"r²SCAN+rVV10": 0.0, "HSE06+rVV10": -0.25, "rev-vdW-DF2": 0.53, "RPBE": 1.62}, "deepest_minimum_over_the_solid_metal_eV": {"r²SCAN+rVV10": 0.27}, "top_over_the_solid_metal_eV": {"r²SCAN+rVV10": 3.17}, "deepest_minimum_over_an_adatom_on_the_perfect_sheet_eV": {"r²SCAN+rVV10": -2.02, "HSE06+rVV10": -2.27, "rev-vdW-DF2": -1.78, "RPBE": -1.57}, "top_over_an_adatom_on_the_perfect_sheet_eV": {"r²SCAN+rVV10": 0.87, "HSE06+rVV10": 0.47, "rev-vdW-DF2": 1.24, "RPBE": 1.77}}, "agreement": {"barrier_from_above": "The 4 functionals span 0.60 eV (21% of r²SCAN+rVV10's value), and agree on the sign.", "binding_energy": "The 4 functionals span 1.26 eV (44% of r²SCAN+rVV10's value), and agree on the sign.", "top_over_the_free_atom": "The 4 functionals span 1.87 eV, and differ in sign."}, "rates": {"about": "log₁₀ of the passages a second of an atom at the upper landing, by Arrhenius's law with an assumed, and not calculated, attempt frequency of 10¹³ per second. It leaves out getting away on the far side, and the atom's leaving by easier ways.", "at_100_C": {"r²SCAN+rVV10": -26.0, "HSE06+rVV10": -24.0, "rev-vdW-DF2": -27.8, "RPBE": -32.1, "spread_in_decades": 8.1}, "at_400_C": {"r²SCAN+rVV10": -8.6, "HSE06+rVV10": -7.5, "rev-vdW-DF2": -9.6, "RPBE": -12.0, "spread_in_decades": 4.5}}, "landing_from_above": {"height_A": 2.19, "nearest_neighbours_A": {"Mo": [2.79, 2.8, 2.83]}, "guest_hirshfeld_moment_muB": 0.02, "guest_bader_charge_e": 0.15, "largest_move_of_a_sheet_atom_A": 0.19, "cell_moment_muB": {"r²SCAN+rVV10": 1.0, "HSE06+rVV10": 1.0, "rev-vdW-DF2": 1.0, "RPBE": 1.0}, "highest_filled_and_lowest_empty_level_from_the_upper_vacuum_eV": {"r²SCAN+rVV10": [-5.45, -4.92], "HSE06+rVV10": [-5.82, -4.74]}}, "top_of_the_path": {"height_A": -0.12, "nearest_neighbours_A": {"Mo": [2.38, 2.56, 2.57], "S": [2.61]}, "guest_hirshfeld_moment_muB": 0.1, "guest_bader_charge_e": 0.01, "sheet_bonds_opened": ["Mo–S from 2.53 to 4.83 Å", "Mo–S from 2.53 to 4.76 Å"], "sheet_bonds_made": ["Mo–S from 3.59 to 2.38 Å", "Mo–S from 3.59 to 2.38 Å"], "largest_move_of_a_sheet_atom_A": 1.73, "cell_moment_muB": {"r²SCAN+rVV10": 1.0, "HSE06+rVV10": 1.0, "rev-vdW-DF2": 1.0, "RPBE": 1.0}, "highest_filled_and_lowest_empty_level_from_the_upper_vacuum_eV": {"r²SCAN+rVV10": [-5.79, -5.39], "HSE06+rVV10": [-6.08, -5.12]}, "energy_of_bending_the_sheet_alone_eV": 2.03}, "lower_minimum_with_an_atom_of_the_sheet_out_of_its_place": {"under_the_deepest_that_counts_eV": 0.23, "height_A": -2.06, "from_the_axis_A": 2.71, "nearest_neighbours_A": {"Mo": [2.8, 2.81, 2.82]}, "sheet_bonds_opened": ["Mo–S from 2.38 to 3.79 Å", "Mo–S from 2.53 to 4.97 Å"], "sheet_bonds_made": ["Mo–S from 3.59 to 2.37 Å", "Mo–S from 4.73 to 2.43 Å"]}, "path": {"about": "From above to below, in r²SCAN+rVV10, without the finer mesh. Energies count from the landing from above, and the images' include the smearing's entropy.", "steps": [{"minimum_eV": 0.0, "height_A": 2.19, "nearest_neighbours_A": {"Mo": [2.79, 2.8, 2.83]}}, {"hop": "climbed", "top_eV": 1.47, "images_height_A": [2.19, 2.91, 3.49, 3.34, 2.77, 2.62, 2.17, 2.16, 1.99], "images_eV": [0.0, 1.07, 1.41, 1.29, 1.33, 1.33, 1.47, 1.13, 1.05], "images_cell_moment_muB": [1.0, 1.0, 1.0, 1.0, 1.0, 1.0, 1.0, 1.0, 1.0], "its_dips_relaxed": [{"minimum_eV": 1.22, "height_A": 3.22, "nearest_neighbours_A": {"S": [2.52, 2.59, 2.59], "Mo": [3.23]}}]}, {"minimum_eV": 1.05, "height_A": 1.99, "nearest_neighbours_A": {"S": [2.43], "Mo": [2.71, 3.02]}}, {"hop": "climbed", "top_eV": 2.87, "images_height_A": [1.99, 1.51, 0.68, -0.12, -0.66, -1.19, -1.65, -1.99], "images_eV": [1.05, 1.29, 2.24, 2.87, 2.39, 1.64, 1.19, 1.05], "images_cell_moment_muB": [1.0, 1.0, 1.0, 1.0, 1.0, 1.0, 1.0, 1.0]}, {"minimum_eV": 1.05, "height_A": -1.99, "nearest_neighbours_A": {"S": [2.43], "Mo": [2.71, 3.02]}}, {"hop": "a copy of another by symmetry", "top_eV": 1.47, "images_height_A": [-1.99, -2.16, -2.17, -2.62, -2.77, -3.34, -3.49, -2.91, -2.19], "images_eV": [1.05, 1.13, 1.47, 1.33, 1.33, 1.29, 1.41, 1.07, 0.0], "images_cell_moment_muB": [1.0, 1.0, 1.0, 1.0, 1.0, 1.0, 1.0, 1.0, 1.0], "its_dips_relaxed": [{"minimum_eV": 1.22, "height_A": -3.22, "nearest_neighbours_A": {"S": [2.52, 2.59, 2.59], "Mo": [3.23]}}]}, {"minimum_eV": 0.0, "height_A": -2.19, "nearest_neighbours_A": {"Mo": [2.79, 2.8, 2.83]}}], "crosses_this_far_from_the_axis_A": 2.9, "higher_paths_tops_eV": [3.23]}, "structures": {"about": "Cartesian positions in Å, from r²SCAN+rVV10, of the guest and of 24 of the sheet's atoms about its way.", "cell": [[14.276, 8.242, 0.0], [-14.276, 8.242, 0.0], [0.0, 0.0, 17.0]], "empty": ["Mo 3.91 -3.18 0.00", "Mo 2.15 -0.56 0.00", "S 3.81 -1.35 1.55", "S 3.81 -1.35 -1.55", "Mo 5.48 -0.45 0.00", "Mo -0.66 -0.38 0.00", "Mo -2.22 2.19 0.00", "S -2.34 4.01 1.55", "S -2.34 4.01 -1.55", "Mo 0.59 2.14 0.00", "S 2.14 1.23 1.56", "S 2.14 1.23 -1.56", "Mo -0.80 4.97 0.00", "S 0.73 3.98 1.55", "S 0.73 3.98 -1.55", "Mo 3.86 2.23 0.00", "S 5.49 1.37 1.55", "S 5.49 1.37 -1.55", "Mo 2.35 4.97 0.00", "S 3.93 4.07 1.54", "S 3.93 4.07 -1.55", "Mo 0.79 -3.02 0.00", "S -2.11 -1.22 1.58", "S -2.11 -1.22 -1.58"], "landing_from_above": ["Ag -0.79 1.21 2.20", "Mo 3.90 -3.17 0.00", "Mo 2.17 -0.51 0.02", "S 3.82 -1.34 1.55", "S 3.81 -1.34 -1.53", "Mo 5.49 -0.45 0.00", "Mo -0.64 -0.57 0.01", "Mo -2.23 2.21 0.01", "S -2.34 4.04 1.56", "S -2.33 4.02 -1.54", "Mo 0.66 2.20 0.03", "S 2.22 1.28 1.58", "S 2.17 1.26 -1.54", "Mo -0.79 4.99 0.01", "S 0.77 4.03 1.57", "S 0.75 4.00 -1.54", "Mo 3.89 2.25 0.00", "S 5.51 1.37 1.54", "S 5.49 1.37 -1.55", "Mo 2.36 4.99 0.00", "S 3.95 4.09 1.54", "S 3.94 4.08 -1.55", "Mo 0.75 -3.01 0.00", "S -2.17 -1.31 1.59", "S -2.15 -1.28 -1.58"], "top_of_the_path": ["Ag 2.41 1.62 -0.15", "Mo 3.92 -3.17 0.01", "Mo 1.99 -0.91 0.01", "S 3.77 -1.28 1.55", "S 3.75 -1.30 -1.56", "Mo 5.47 -0.35 -0.03", "Mo -0.54 -0.83 0.03", "Mo -2.37 2.50 0.03", "S -2.38 4.22 1.62", "S -2.39 4.21 -1.58", "Mo -0.08 2.21 0.02", "S 0.63 0.47 1.63", "S 0.59 0.46 -1.63", "Mo -0.79 5.06 0.01", "S 0.73 3.92 1.53", "S 0.70 3.91 -1.54", "Mo 4.58 2.61 -0.17", "S 5.71 1.44 1.54", "S 5.79 1.37 -1.71", "Mo 2.45 4.90 -0.04", "S 4.11 4.21 1.53", "S 4.10 4.32 -1.70", "Mo 0.82 -3.24 0.02", "S -2.23 -1.35 1.60", "S -2.23 -1.35 -1.56"]}, "run_times": ["relaxation with r²SCAN+rVV10 in our DFT code (3 atoms): 6 s on 8 vCPUs (AMD EPYC).", "starting structures, relaxed by the learned potential PET-MAD-S 1.6 (77 atoms): 58 s on 4 vCPUs (AMD EPYC).", "r²SCAN+rVV10 relaxations in our DFT code, with searches for lower electronic states, 25 runs (77 to 78 atoms): 103 to 491 s each on 16 vCPUs (AMD EPYC, Intel Xeon).", "a search for resting places and paths, by the learned potential PET-MAD-S 1.6 (78 atoms): 1,644 s on 8 vCPUs (AMD EPYC).", "r²SCAN+rVV10 climbing elastic band in our DFT code, with a search for lower electronic states at its top, 5 runs (78 atoms): 806 to 2,437 s each on 16 vCPUs (AMD EPYC, Intel Xeon).", "single points in our DFT code, with searches for lower electronic states, by r²SCAN+rVV10, rev-vdW-DF2, RPBE, 4 runs (1 to 78 atoms): 30 to 609 s each on 16 vCPUs (AMD EPYC).", "HSE06+rVV10 single point in our DFT code, started from r²SCAN+rVV10's, with searches for lower electronic states, 3 runs (77 to 78 atoms): 32 to 68 s each on one H200.", "single points in our DFT code, with searches for lower electronic states, by r²SCAN+rVV10 (77 atoms): 199 s on 16 vCPUs (AMD EPYC).", "HSE06+rVV10 single point in our DFT code, started from r²SCAN+rVV10's, with searches for lower electronic states (1 atoms): 14 s on one H100.", "r²SCAN+rVV10 relaxation of the solid metal in our DFT code (1 atoms): 7 s on 8 vCPUs (AMD EPYC)."]}